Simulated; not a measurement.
{"formula": "PbHgS2", "space_group": "R-3m", "property": "effective masses", "method": {"name": "r²SCAN+rVV10 without spin–orbit coupling or phonons, as the bare bands' conductivity masses, averaged over each edge's carriers at 300 K", "program": "The DFT code and BoltzTraP2 26.3.1", "known_error": "In our tests against HSE06 with spin–orbit coupling, r²SCAN's mean masses were 8% off for the electrons of 12 semiconductors and 13% off for the holes of nine, which were mostly too light."}, "notes": ["A carrier's mass is the harmonic mean over directions.", "The distance to the next band is the least at one k-point, among the states within 0.1 eV of the edge.", "Spin–orbit coupling on its heavy atoms can change the masses markedly.", "Coordinates of k are in the reciprocal axes of the conventional cell.", "The remaining notes are on the crystal's structure and ground state.", "With spin–orbit coupling a gap in r²SCAN+rVV10 is usually too narrow, so it needn't be nearer the real one than the gap without."], "caution": "The crystal's structure or ground state is in some doubt; see the notes after the results.", "structure": {"cell": {"a": 4.42, "c": 22.688}, "sites": [["Pb", "3a", 0, 0, 0], ["Hg", "3b", 0, 0, 0.5], ["S", "6c", 0, 0, 0.3986]], "relaxed_in": "r²SCAN+rVV10", "starting_structure": "a calculated one from the Alexandria database"}, "values": {"electron_mass_mₑ": 0.43, "electron_masses_by_direction_mₑ": {"in the ab plane": 0.48, "along c": 0.35}, "electron_density_of_states_mass_mₑ": 1.5, "effective_density_of_conduction_states_at_300_K_per_cm3": 4.4e+19, "conduction_bottom_at": "near k = (0.33, 0, 0.48)", "distance_to_the_next_conduction_band_eV": 1.5, "hole_mass_mₑ": 0.88, "hole_masses_by_direction_mₑ": {"in the ab plane": 1.1, "along c": 0.6}, "hole_density_of_states_mass_mₑ": 5.0, "effective_density_of_valence_states_at_300_K_per_cm3": 2.8e+20, "valence_top_at": "near k = (0.24, 0.29, 1.35)", "distance_to_the_next_valence_band_eV": 0.99}, "ground_state": {"method": "r²SCAN+rVV10", "program": "dft", "energy_above_hull_meV_per_atom": 135, "magnetic_order": "none"}, "notes_on_the_results": {"notes": ["The remaining notes are on the crystal's structure and ground state.", "Spin–orbit coupling narrows the gap in r²SCAN+rVV10 little, if at all. In our tests on such compounds of Pb, Bi or Po, that gap was typically 20 to 30% narrower than HSE06's, which may itself be too wide."]}, "run_times": {"this_property": ["r²SCAN+rVV10 single point with band energies, 5 runs (4 atoms, 75 k-points): from 7 s (bands at 2 k-points) to 14 s (bands at 254 k-points) on 4 vCPUs (Intel Xeon), summing to 49 s.", "r²SCAN+rVV10 single point with band energies, 2 runs (4 atoms, 75 k-points, bands at 320 k-points): 6 to 9 s each on 16 vCPUs (Intel Xeon).", "BoltzTraP2, band interpolation and Boltzmann transport (4 atoms, 2 bands, 802 irreducible k-points): 38 s on 4 vCPUs (AMD EPYC).", "Together these used 9.8 vCPU-minutes."]}}